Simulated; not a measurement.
{"formula": "BaCoPuS3", "space_group": "Cmcm", "property": "electric field gradients and quadrupole couplings", "method": {"name": "r²SCAN", "program": "dft", "known_error": "In our tests on 74 crystals, none a known magnet or with a U, 83 quadrupole couplings lay typically 10% from the measured ones, but small ones can be far off, and in four salts with nearly degenerate d orbitals Fe's Mössbauer splittings were mostly 1.6 to 3 times too large."}, "notes": ["The gradients are for atoms at rest. Vzz is the tensor's principal value of largest size. A coupling is the size of eQVzz/h, for the isotope's tabulated quadrupole moment Q (Stone, IAEA, INDC(NDS)-0833, 2021). A site's number counts its element's sites in the structure's order.", "Spin–orbit coupling is left out, which can move the gradients at and beside Pu. In our tests it moved some heavy elements' by next to nothing, and Bi's in Bi₂Se₃ by over half.", "The gradients are those of the magnetic state, whose order, uneven filling of the orbitals or slight distortion can give a site a gradient or an asymmetry that the structure's symmetry forbids. Where it makes a site's atoms differ, the largest is given. An NQR line leaves out the hyperfine field of that order, which would split it.", "The remaining notes are on the crystal's structure and ground state.", "A partly filled 5f shell has several states in r²SCAN, and a calculation can end in one that is up to 0.1 eV per atom above the lowest, with another gap and another ranking of the magnetic orders. In our tests, r²SCAN's volumes for metals with moments on plutonium ran from 6% too small to 10% too large.", "The ground state's moments on plutonium are the spins alone, without the orbital moments that spin–orbit coupling brings. The real moments on plutonium, and their order, may be quite different, and in many such metals they vanish.", "DFT can miss strong correlation in the 5f bands of plutonium, so the real states at the Fermi level may be quite different.", "Without a U, r²SCAN can turn an insulating sulfide or selenide with moments into a metal, as r²SCAN did GaV₄S₈ in our tests, though most such metals had no gap in HSE06 either.", "r²SCAN can give a metal moments that are too large, or that the real one lacks, and can choose the wrong order.", "r²SCAN puts the magnetic metals Cr, Fe and Co too low in energy beside many of their compounds, so this crystal's energy above the hull may be too high."], "caution": "Some of these results are doubtful; see the notes after them.", "values": {"sites": {"Ba": {"Vzz_1e21_V_per_m2": 2.54, "asymmetry": 0.38, "isotope": "137Ba", "quadrupole_coupling_size_MHz": 14.5, "highest_NQR_line_MHz": 7.4}, "Co": {"Vzz_1e21_V_per_m2": -2.83, "asymmetry": 0.42, "Vzz_axis": "along b", "isotope": "59Co", "quadrupole_coupling_size_MHz": 28.8, "highest_NQR_line_MHz": 6.05}, "Pu": {"Vzz_1e21_V_per_m2": null}, "S1": {"Vzz_1e21_V_per_m2": 5.05, "asymmetry": 0.89, "isotope": "33S", "quadrupole_coupling_size_MHz": 8.47, "highest_NQR_line_MHz": 4.77}, "S2": {"Vzz_1e21_V_per_m2": 4.04, "asymmetry": 0.11, "isotope": "33S", "quadrupole_coupling_size_MHz": 6.78, "highest_NQR_line_MHz": 3.4}}}, "structure": {"cell": {"a": 4.067, "b": 13.547, "c": 10.393}, "sites": [["Ba", "4c", 0, 0.2515, 0.25], ["Co", "4c", 0, 0.5211, 0.25], ["Pu", "4a", 0, 0, 0], ["S", "4c", 0, 0.9328, 0.25], ["S", "8f", 0, 0.3698, 0.5721]], "relaxed_in": "r²SCAN", "starting_structure": "a calculated one from the Alexandria database"}, "ground_state": {"method": "r²SCAN", "program": "dft", "energy_above_hull_meV_per_atom": 25, "magnetic_order": "ferrimagnetic", "kind_of_order_is_decided_in_this_method": false}, "notes_on_the_results": {"notes": ["In 10²¹ V/m², Vzz comes out as −9.32 (asymmetry 0.77) at Pu. That isn't given as a value, since the f shell may be partly filled, and this calculation can't be relied on for which of its orbitals are filled.", "By Löwdin's projections, Co's d orbitals hold 7.73 electrons, and dxy + dx²−y² − (dxz + dyz)/2 − dz² is −0.14, with z along the axis of Vzz. These counts move charge from anions to cations, so they compare only between sites with like neighbours, and to about 0.03 electron. A positive imbalance makes Vzz more positive, but uneven p orbitals, which aren't counted, often outweigh it.", "At Ba, S1 and S2, a coarser mesh of k-points may change the gradient by up to a quarter, or by 0.04 × 10²¹ V/m² where it is small.", "Where the asymmetry is near 1, Vzz's sign and axis say little.", "The remaining notes are on the crystal's structure and ground state.", "The magnetic order is undecided, since the lowest states are too close to rank with confidence.", "Spin–orbit coupling takes the ground state's density of states at the Fermi level from 0.25 to 0.45 per eV per atom."]}, "run_times": {"this_property": ["r²SCAN single point with electric field gradients, 2 runs (12 atoms, spin-polarised): 85 s (324 k-points) and 3.4 min (648 k-points) on 16 vCPUs (Intel Xeon).", "r²SCAN single point (12 atoms, 288 k-points, spin-polarised): 1.8 min on 16 vCPUs (Intel Xeon).", "Together these used 1.8 vCPU-hours."]}}